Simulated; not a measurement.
{"formula": "Cu2CdGeSe4", "space_group": "Pmn2_1", "property": "point defect", "of": {"defect": "interstitial H"}, "method": {"name": "HSE06 supercell at one k-point, with the atoms held where r²SCAN left them after a search in PBEsol, and corrected for its size", "program": "VASP 6.6.1, with our DFT code for the band gap and the permittivities, our DFT code for the step to the valence-band top, and pydefect 0.10.1 for the correction", "known_error": "Hydrogen's levels were 0.09 eV from measured ones on average in eight semiconductors. Any check of this hybrid's levels against measurement, here or in the notes, used r²SCAN's step from the supercell's highest filled level to the valence-band top. None was repeated with the hybrid's own step, which is used here. That step is calculated in our DFT code, and is taken to be the same in VASP."}, "notes": ["Charges from +1 to −1 were calculated, in a supercell of 48 atoms whose images lie 9.6 Å apart. There, at one mean-value k-point, away from Γ, VASP relaxed 13 defect structures with PBEsol, and then, with r²SCAN, the best at each charge that the defect held. A relaxation stops, often at its first step in the second functional, once it is predicted to gain under 4 meV more in the first or 8 meV in the second, and that gain is counted. One that runs out of steps may have up to 50 meV left. The size correction (after Kumagai and Oba) uses a static permittivity of 12.0 to 12.6 by axis, from our DFT code's perturbation theory with r²SCAN. That functional gives this crystal a direct gap of only 0.21 eV, so the permittivity is a rough one, from a coarse k-mesh that avoids the points of high symmetry.", "Only its likeliest places were calculated, so a lower one may have been missed. Only the nearest neighbours are listed, so longer bonds may be left out.", "The remaining notes are on the crystal's structure and ground state.", "r²SCAN puts Cu's and Ag's filled d levels too high, so such a compound's gap is typically 0.6 to 1.1 eV too narrow, and can close."], "caution": "Some of these results are doubtful; see the notes after them.", "values": {"host_band_gap_eV": 0.94, "stable_charges": [1, -1], "transition_levels": [{"charges": "+1/-1", "above_valence_band_eV": 0.82, "below_conduction_band_eV": 0.12}]}, "structure": {"cell": {"a": 8.102, "b": 6.891, "c": 6.62}, "sites": [["Cu", "4b", 0.2486, 0.1723, 0], ["Cd", "2a", 0, 0.3446, 0.4961], ["Ge", "2a", 0, 0.6745, 0.995], ["Se", "2a", 0, 0.3389, 0.8984], ["Se", "2a", 0, 0.7048, 0.3575], ["Se", "4b", 0.2336, 0.8463, 0.8627]], "relaxed_in": "r²SCAN", "starting_structure": "a calculated one from the Open Quantum Materials Database"}, "ground_state": {"method": "r²SCAN", "program": "our DFT code", "energy_above_hull_meV_per_atom": 6, "magnetic_order": "none"}, "notes_on_the_results": {"notes": ["VASP then ran HSE06 on two of the defect's structures and on the perfect cell, with the atoms held. Those are the states that were stable in r²SCAN or might become so, and the hybrid hasn't tested any other charge. The valence-band top is the perfect cell's highest level, moved by HSE06's own step from its k-point to the true top, and the gap of 0.9 eV is HSE06's by our DFT code. The step from the perfect cell's highest filled level to the valence-band top is 0.26 eV, by two HSE06 runs in our DFT code on r²SCAN's structures: the perfect supercell at its one k-point, and the crystal's own cell on a k-mesh. Having only one k-point shifts that level, usually downwards through the exact exchange, and counting the step from it cancels that error.", "As the Fermi level rises through the gap, the defect's charge goes from +1 to −1. (+1/−1) lies 0.82 eV above the valence-band top and 0.12 eV below the conduction-band bottom. It takes more than one electron at once (negative U), and there the charge 0 lies 0.11 eV higher by a hydrogen-like estimate.", "Counting from the valence-band top, the study from r²SCAN's energies, in the same gap, has (+1/−1) at 0.78 eV.", "At a charge of +1, it has 1 Se at 1.55 Å and 1 Cu at 1.87 Å. At a charge of −1, it has 1 Ge at 1.60 Å, and one Ge atom has moved 0.7 Å towards it.", "Another form of this crystal is 3 meV per atom lower, so this one may be unstable to a distortion that this supercell can't hold."]}, "run_times": {"this_property": ["Our DFT code, r²SCAN single point (16 atoms, 36 k-points): 26 s on 4 vCPUs (AMD EPYC).", "Our DFT code, HSE06 single point, 2 runs (16 atoms, 54 k-points): 4.3 to 4.7 min each on 16 vCPUs (AMD EPYC).", "Our DFT code, HSE06 single point with band energies (16 atoms, 54 k-points, bands at 4 k-points): 7.3 min on 16 vCPUs (AMD EPYC).", "Our DFT code, r²SCAN single point with band energies (16 atoms, 54 k-points, bands at 4 k-points): 33 s on 4 vCPUs (AMD EPYC).", "Our DFT code, r²SCAN DFPT permittivity and Born charges with their ground state (16 atoms, 36 k-points): 11 min on 16 vCPUs (AMD EPYC).", "Our DFT code, r²SCAN DFPT Γ-point phonons with their ground state (16 atoms, 36 k-points): 98 min on 16 vCPUs (AMD EPYC).", "pydefect, finite-size charge corrections, 15 runs: 2 to 3 s each on 4 vCPUs (AMD EPYC), summing to 36 s.", "Our DFT code, HSE06 single point of the perfect supercell for the step to the valence-band top (48 atoms, 1 k-point): 33 s on 16 vCPUs (Intel Xeon).", "Our DFT code, HSE06 single point with band edges for the step to the valence-band top (16 atoms, 48 k-points): 67 s on 16 vCPUs (Intel Xeon).", "Its runs, timed or not, include those on the perfect crystal, and the semilocal search for the defect's structures."]}}